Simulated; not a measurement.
{"formula": "Y3CrAl3Ge2", "space_group": "P-62m", "property": "orbital make-up of the electronic states", "method": {"name": "r²SCAN, with Löwdin's projections of the states", "program": "our DFT code", "known_error": "In our tests on 61 crystals, our DFT code and VASP agreed within 0.05 eV on a centre and 1 point on a share nine times in ten, but another choice of orbitals often changes a share by 10 to 60% of itself, and typically moves a centre by 0.1 eV, or by 0.3 for an early metal's d and 0.7 for a metal's p."}, "notes": ["Our DFT code projects the states on free atoms' orbitals, made orthogonal by Löwdin's method, and our own script averages over energy, so counts and shares are approximate.", "A shell's centre is the mean energy of the middle 80% of its filled states, over all its element's atoms, and its marks are the means around their 10% and 90% points. Its count includes its share of the bonds, so a formally empty shell has one too.", "Energies are from the Fermi level, and states are counted down to −17 eV. A shell may have gaps between its marks, so its centre is a mean and needn't be a level. Weight in a distant band can pull a mark far out, and the centre too.", "Densities of states are of both spins, and are converged to about 5%, except beside narrow peaks and in dips. Those at the Fermi level are averaged over about 0.1 eV, so beside a steep edge they take in its tail.", "The rest of the states lies in shells that aren't named, such as most elements' outer s, or in no orbital, as between the atoms. Most metals' empty p shells aren't projected on, so their neighbours' counts and shares take in part of that weight.", "The d shell of Y is wide enough to take in part of the neighbours' states, so its weight in the filled states and at the Fermi level can be too high.", "The remaining notes are on the crystal's structure and ground state.", "A non-collinear magnetic order, of which none was calculated, may be lower.", "r²SCAN can give a metal moments that are too large, or that the real one lacks, and can choose the wrong order."], "caution": "The crystal's structure or ground state is in some doubt; see the notes after the results.", "values": {"filled_shells": {"Y 4d": {"electrons_per_atom": 2.2, "centre_eV": -2.52, "lower_mark_eV": -6.9, "upper_mark_eV": -0.6}, "Cr 3d": {"electrons_per_atom": 5.1, "centre_eV": -2.13, "lower_mark_eV": -3.5, "upper_mark_eV": -0.9}, "Al 3p": {"electrons_per_atom": 2.2, "centre_eV": -3.22, "lower_mark_eV": -7.8, "upper_mark_eV": -1.1}, "Ge 4s": {"electrons_per_atom": 1.3, "centre_eV": -9.08, "lower_mark_eV": -10.1, "upper_mark_eV": -5.0}, "Ge 4p": {"electrons_per_atom": 3.1, "centre_eV": -2.94, "lower_mark_eV": -5.6, "upper_mark_eV": -1.2}}, "states_at_the_fermi_level_per_eV_per_atom": 0.21, "mean_states_per_eV_per_atom_in_ranges_from_the_fermi_level": {"−1.5 to 0 eV": 0.41, "−0.3 to 0 eV": 0.18, "0 to 0.3 eV": 0.3, "0 to 1.5 eV": 0.54}, "shares_at_the_fermi_level_percent": {"Y 4d": 45, "Cr 3d": 22, "Al 3p": 15, "Ge 4p": 7, "Ge 4s": 1, "the rest": 9}, "states_at_the_fermi_level_per_eV_per_atom_of_its_element": {"Y 4d": 0.29, "Cr 3d": 0.43, "Al 3p": 0.099, "Ge 4s": 0.012, "Ge 4p": 0.068}}, "structure": {"cell": {"a": 6.982, "c": 4.267}, "sites": [["Y", "3f", 0.4133, 0, 0], ["Cr", "1a", 0, 0, 0], ["Al", "3g", 0.764, 0, 0.5], ["Ge", "2d", "1/3", "2/3", 0.5]], "relaxed_in": "r²SCAN", "starting_structure": "a calculated one from the Alexandria database"}, "ground_state": {"method": "r²SCAN", "program": "our DFT code", "energy_above_hull_meV_per_atom": 0, "magnetic_order": "antiferromagnetic"}, "notes_on_the_results": {"notes": ["Within 1.5 eV of the Fermi level the density of states, per eV and atom and averaged over about 0.1 eV, is highest (0.92) at +1.40 eV. Within 1.5 eV of the Fermi level it is lowest (0.17) at −0.15 eV.", "The remaining notes are on the crystal's structure and ground state.", "In its magnetic order, a distortion shifts atoms by up to 0.04 Å, which is averaged out in the structure that is given."]}, "run_times": {"this_property": ["Our DFT code, r²SCAN single point with density of states (36 atoms, 108 k-points, 484-point k-mesh for the density of states, spin-polarised): 5.8 min on 16 vCPUs (AMD EPYC)."]}}